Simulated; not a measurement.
{"formula": "NpNi2Si2", "space_group": "I4/mmm", "property": "Mössbauer parameters", "of": {"nucleus": "237Np"}, "method": {"name": "r²SCAN", "program": "dft", "known_error": "In our tests its isomer shifts missed 6 measured ones by 6 mm/s on average, of a range of 92."}, "notes": ["The parameters are for atoms at rest. They are calculated with harder PAW data than usual. Velocities are for the γ ray of 59.54 keV. The coupling is eQVzz, for the ground level's tabulated quadrupole moment Q of +3886 mb (Stone, IAEA, INDC(NDS)-0833, 2021).", "The isomer shift is against NpAl₂, from the density at the nucleus by a straight line that is fitted to the measured shifts of 6 sites. So few sites, of which only one is in a metal, make the known error itself unsure. The one of Np(VI) was missed by 16 mm/s when it was left out of the fit. We haven't compared this nucleus's calculated couplings with measured ones.", "Spin–orbit coupling is left out, which can move the gradients at and beside Np. In our tests it moved some heavy elements' by next to nothing, and Bi's in Bi₂Se₃ by over half.", "The gradients are those of the magnetic state, whose order, uneven filling of the orbitals or slight distortion can give a site a gradient or an asymmetry that the structure's symmetry forbids.", "The remaining notes are on the crystal's structure and ground state.", "A real form can lie above another if it is made at high pressure or temperature. DFT can also misrank two forms, as r²SCAN puts rutile above anatase, and hcp Co above bcc.", "A partly filled 5f shell has several states in r²SCAN, and a calculation can end in one that is up to 0.1 eV per atom above the lowest, with another gap and another ranking of the magnetic orders. In our tests, r²SCAN's volumes for metals with moments on uranium, plutonium or americium ran from 6% too small to 15% too large.", "The ground state's moments on neptunium are the spins alone, without the orbital moments that spin–orbit coupling brings. The real moments on neptunium, and their order, may be quite different, and in many such metals they vanish.", "DFT can miss strong correlation in the 5f bands of neptunium, so the real states at the Fermi level may be quite different.", "r²SCAN can give a metal moments that are too large, or that the real one lacks, and can choose the wrong order."], "caution": "The crystal's structure or ground state is in some doubt; see the notes after the results.", "structure": {"cell": {"a": 3.948, "c": 9.672}, "sites": [["Np", "2a", 0, 0, 0], ["Ni", "4d", 0, 0.5, 0.25], ["Si", "4e", 0, 0, 0.3725]], "relaxed_in": "r²SCAN", "starting_structure": "a calculated one from the Materials Project"}, "values": {"sites": {"Np": {"isomer_shift_mm_per_s": 7, "quadrupole_coupling_mm_per_s": null}}}, "ground_state": {"method": "r²SCAN", "program": "dft", "energy_above_hull_meV_per_atom": 17, "magnetic_order": "antiferromagnetic"}, "notes_on_the_results": {"notes": ["At Np the calculation gives a quadrupole coupling eQVzz of −3.42 mm/s, from Vzz = −1.75 at right angles to c and η = 0.84, with Vzz in 10²¹ V/m².", "No quadrupole coupling is given as a value, since the f shell may be partly filled, and this calculation can't be relied on for which of its orbitals are filled.", "No hyperfine field is given, since at Np it usually comes mostly from the 5f electrons' orbital moment, which needs spin–orbit coupling.", "The remaining notes are on the crystal's structure and ground state.", "The crystal lies 17 meV per atom above another structure of this formula, one built by analogy with a form of NpPt₂Si₂, in space group P4/nmm."]}, "run_times": {"this_property": ["r²SCAN single point with electric field gradients, 2 runs (10 atoms, spin-polarised, 800 eV cutoff): 2.2 min (1,344 k-points) and 4.3 min (2,640 k-points) on 16 vCPUs (AMD EPYC)."]}}